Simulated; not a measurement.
{"stack_from_the_bottom_up": "Ru(0001) | 4 atomic planes of Ir(111) | Ru(0001)", "subject": "The electrical resistance and the adhesion of a thin crystalline layer between two conductors, as at the floor of a via in a chip's wiring.", "series": ["Conductors on both sides of 4 atomic planes of Ir(111) (what changes is the conductor, and with it the match of the lattices)", "Liners between two crystals of Ru(0001) (what changes is the liner, which is one sheet, a film of about 1 nm, or a few such films)"], "method": {"structure": "Plane-wave PAW r²SCAN in our DFT code, at 0 K, with a smooth cutoff centred on 570 eV and no spin–orbit coupling. The slab has 56 atoms and 25 Å², with vacuum beyond it and a dipole correction. Its crystals share one plane lattice, at which each bulk was relaxed along the normal. Each lead's outer planes keep that bulk's spacing, and the upper ones move as one block. The rest was relaxed with 28 k-points in the plane and 0.2 eV of Gaussian smearing, without spin.", "search": "The learned potentials PET-MAD-XS and PET-MAD proposed forms, in 360 relaxations and short anneals. Those varied each crystal's translation and twin, and the number of each lead's atoms at its face (by whole formula units), which come from or go to its bulk. 2 of 2 independent searches ended within 0.01 J/m² of PET-MAD's lowest. r²SCAN relaxed 6 forms, and the lowest that kept both leads' crystals whole is given. The faces, their terminations and orientation, and the repeat were chosen, and not searched. The interfaces were kept sharp, so mixing and reaction weren't tried.", "resistance": "Landauer transmission at zero bias between two semi-infinite perfect crystals, from plane-wave PAW DFT in our DFT code, in r²SCAN, PBEsol and LAK (the meta-GGA of Lebeda, Aschebrock and Kümmel), all on one structure. The junction's potential comes from a slab of 100 atoms, with about 15 Å or more of each crystal, k-points that span 38 Å or more, a Gaussian smearing of 0.1 eV and no search for lower electronic states. Each crystal's potential comes from a bulk run of its own. The plane waves fade out smoothly around 570 eV in r²SCAN, 360 eV in PBEsol and 570 eV in LAK. The conductance per area, G, is averaged over the electrons' energies at 300 K, with the atoms at rest, and is summed over 202 inequivalent k-points in r²SCAN, on a fixed mesh of 20×20. With G₁ and G₂ the perfect crystals' ballistic conductances, the specific resistance is 1/G − (1/G₁ + 1/G₂)/2, a formula that takes the arriving electrons' directions to be randomised. 1 fΩ m² is 10⁻¹⁵ Ω m².", "adhesion": "The work of adhesion parts two materials. A bare lead is left with a perfect, pure face, for which any atoms come from or go to its bulk, and a film stays on its other side. The stack has the same layers from both ends, so only its upper side was parted. Each half keeps the stack's plane lattice, and was shaken and relaxed by r²SCAN, with no search for reconstructions. The energies are single points with 66 k-points and 0.15 eV of smearing, extrapolated to none, each with a search for lower electronic states, which tries other magnetic orders in r²SCAN only. PBEsol and RPBE use r²SCAN's structures, scaled evenly to their own mean volume of the two leads."}, "checks_and_errors": {"resistance": "This method missed its lab check. On sharp joins of 27 pairs of elemental metals, the main method differed from the resistances measured in cold, mostly sputtered multilayers by a factor of 1.8 on average, with 16 too high, and several off by over threefold. A magnet counted by a quarter of the sum of its two spins' resistances. Without the 4 pairs that mix most in those samples the mean factor was 1.6. Where two pairs' measurements differ by over 75%, it ordered them rightly 83% of the time. Through a layer of h-BN it was many orders of magnitude under the one measurement, whose transferred sheet may not have been in clean contact. We found no usable measurement for a conducting liner, a residue or a compound's join. As a second code, SIESTA with TBtrans repeated 88 of our smaller junctions in PBEsol, on the same structures and by the same formula. Of those, 53 had a liner or residue, and 81 were drawn at random. It gave no result on 2 more. It hadn't finished 2 more. Our DFT code's whole resistance differed from SIESTA's by a median 1.9%, and by at most 17%.", "adhesion": "Works of adhesion missed our lab check, on 12 similar pairs, nearly all with Cu. Clean cells at 0 K differed from the measurements, most of which were made hot, by 99% of their size on average (10 too high).", "our_tests_of_these_stacks": "In 12 stacks, longer leads with refined k-points moved the resistance by under 4%, but by 9% through graphene. In eight, denser k-points moved the work by under 1%. Relaxing 4 Å more of each lead moved the work by up to 3%, and the resistance by up to 4% in six joins and by 5, 9 and 21% through three crystalline films. In 11 such stacks drawn at random, a search of twice the effort from another seed found a form over 0.01 J/m² lower once, by 0.08 J/m². The match matters more: Mo(001) | TiN(001) | Mo(001) had about three times the resistance and twice the adhesion with Mo[100] along TiN[110], atom for atom, as with their cube axes aligned, at 8:9 cells.", "limits": "The film has no vacancies or grain boundaries, and its atoms are at rest, so it lacks a real film's own resistivity, and its resistance needn't rise with its thickness. A real liner is often amorphous, off its formula or oxidised. A small repeat has no widely spaced misfit dislocations, and fixes the crystals' orientation and strain."}, "layers_in_r²SCAN": {"lower Ru": {"crystal": "hcp", "surface_cells": 4, "principal_strains_in_the_plane_percent": [0.2, 0.2], "strain_along_the_normal_percent": -0.1}, "Ir": {"crystal": "fcc", "surface_cells": 4, "principal_strains_in_the_plane_percent": [-0.4, -0.4], "height_from_its_lowest_atom_to_its_highest_A": 6.73, "mean_and_largest_distance_of_an_atom_from_its_crystal's_site_A": [0.02, 0.03], "least_angle_between_its_closest_rows_and_those_of_the_crystal_below_deg": 0}, "upper Ru": {"crystal": "hcp", "surface_cells": 4, "principal_strains_in_the_plane_percent": [0.2, 0.2], "strain_along_the_normal_percent": -0.1, "least_angle_between_its_closest_rows_and_those_of_the_crystal_below_deg": 0}, "atoms_added_to_the_lower_and_the_upper_lead's_perfect_face": [0, 0]}, "resistance": {"by_method": {"r²SCAN": {"specific_resistance_fOhm_m2": 0.293, "conductance_per_fOhm_m2": 1.116, "perfect_crystal's_ballistic_conductance_per_fOhm_m2": 1.66, "percent_of_channels_reflected": 32.6, "change_in_the_resistance_on_every_other_k_point_percent": 2.0}, "PBEsol": {"specific_resistance_fOhm_m2": 0.277, "conductance_per_fOhm_m2": 1.132, "perfect_crystal's_ballistic_conductance_per_fOhm_m2": 1.65, "percent_of_channels_reflected": 31.4, "change_in_the_resistance_on_every_other_k_point_percent": 3.5}, "LAK": {"specific_resistance_fOhm_m2": 0.315, "conductance_per_fOhm_m2": 1.091, "perfect_crystal's_ballistic_conductance_per_fOhm_m2": 1.66, "percent_of_channels_reflected": 34.4, "change_in_the_resistance_on_every_other_k_point_percent": 3.2}}, "range_across_methods_as_percent_of_their_mean": 12.9, "what_it_adds_to_a_via_of_10_by_10_nm_in_r²SCAN_ohm": 2.93}, "adhesion": {"Ir | upper Ru": {"work_of_adhesion_J_m2": {"r²SCAN": 5.49, "PBEsol": 5.83, "RPBE": 4.61}, "work_functions_of_the_parted_faces_in_r²SCAN_eV": {"lower half": 5.55, "upper half": 4.95}}}, "with_copper_for_comparison": {"Cu(111) | 4 atomic planes of Ir(111) | Cu(111)": {"specific_resistance_fOhm_m2": {"r²SCAN": 0.525, "PBEsol": 0.517, "LAK": 0.58}, "work_of_adhesion_J_m2": {"r²SCAN": 3.33, "PBEsol": 3.5, "RPBE": 2.57}}}, "bonds_and_charges_in_r²SCAN": {"lower Ru | Ir": {"spacing_of_the_two_first_layers_A": 2.17, "their_ranges_of_heights_A": [0.0, 0.0], "pairs_of_the_two_materials": {"Ru-Ir": {"shortest_A": 2.68, "within_3.43_A": {"per_nm2": 47.2, "mean_A": 2.68}}}, "atoms_at_the_interface": {"lower Ru": {"Ru": {"atoms": 4, "mean_bader_charge_e": 0.11}}, "Ir": {"Ir": {"atoms": 4, "mean_bader_charge_e": -0.11}}}}, "Ir | upper Ru": {"spacing_of_the_two_first_layers_A": 2.17, "their_ranges_of_heights_A": [0.0, 0.0], "pairs_of_the_two_materials": {"Ir-Ru": {"shortest_A": 2.68, "within_3.43_A": {"per_nm2": 47.2, "mean_A": 2.68}}}, "atoms_at_the_interface": {"Ir": {"Ir": {"atoms": 4, "mean_bader_charge_e": -0.11}}, "upper Ru": {"Ru": {"atoms": 4, "mean_bader_charge_e": 0.11}}}}, "the leads' deeper relaxed planes": {"lower Ru": {"Ru": {"atoms": 8, "mean_bader_charge_e": 0.0}}, "upper Ru": {"Ru": {"atoms": 8, "mean_bader_charge_e": 0.0}}}, "net_bader_charge_e_per_nm2": {"lower Ru": 1.9, "Ir": -3.7, "upper Ru": 1.9}}, "structure": {"about": "The relaxed slab. Its first 8 atoms and its next 8 are perfect crystal, which the lower and the upper lead continue.", "cell_A": [[5.4184, 0.0, 0.0], [-2.7092, 4.6924, 0.0], [0.0, 0.0, 42.0]], "atoms_A": [["Ru", 0.0, 0.0, 8.629], ["Ru", -1.355, 2.346, 8.629], ["Ru", 2.709, 0.0, 8.629], ["Ru", 1.355, 2.346, 8.629], ["Ru", -1.355, 3.91, 6.5], ["Ru", 0.0, 1.564, 6.5], ["Ru", 1.355, 3.91, 6.5], ["Ru", 2.709, 1.564, 6.5], ["Ru", 0.001, 0.008, 32.456], ["Ru", -1.354, 2.354, 32.456], ["Ru", 2.71, 0.008, 32.456], ["Ru", 1.355, 2.354, 32.456], ["Ru", 4.064, 0.79, 34.585], ["Ru", 2.71, 3.137, 34.585], ["Ru", 1.355, 0.79, 34.585], ["Ru", 0.001, 3.137, 34.585], ["Ru", -1.352, 3.913, 15.004], ["Ru", 0.003, 1.566, 15.004], ["Ru", 1.358, 3.913, 15.004], ["Ru", 2.712, 1.566, 15.004], ["Ru", 0.003, 0.001, 12.892], ["Ru", -1.352, 2.348, 12.892], ["Ru", 2.712, 0.001, 12.892], ["Ru", 1.357, 2.348, 12.892], ["Ru", -1.353, 3.913, 10.752], ["Ru", 0.001, 1.567, 10.752], ["Ru", 1.356, 3.913, 10.752], ["Ru", 2.71, 1.567, 10.752], ["Ir", 0.003, 0.002, 17.178], ["Ir", 2.712, 0.002, 17.178], ["Ir", 1.357, 2.348, 17.178], ["Ir", -1.352, 2.348, 17.178], ["Ir", 1.354, 0.785, 19.433], ["Ir", 4.063, 0.785, 19.433], ["Ir", 2.709, 3.131, 19.433], ["Ir", 0.0, 3.131, 19.433], ["Ir", 2.711, 1.569, 21.651], ["Ir", 0.002, 1.569, 21.651], ["Ir", -1.352, 3.915, 21.651], ["Ir", 1.357, 3.915, 21.651], ["Ir", -1.355, 2.351, 23.906], ["Ir", 1.354, 2.351, 23.906], ["Ir", 2.709, 0.004, 23.906], ["Ir", 0.0, 0.004, 23.906], ["Ru", 4.064, 0.786, 26.08], ["Ru", 2.71, 3.132, 26.08], ["Ru", 1.355, 0.786, 26.08], ["Ru", 0.001, 3.132, 26.08], ["Ru", 0.0, 0.006, 28.193], ["Ru", -1.355, 2.352, 28.193], ["Ru", 2.709, 0.006, 28.193], ["Ru", 1.354, 2.352, 28.193], ["Ru", 4.064, 0.787, 30.333], ["Ru", 2.709, 3.133, 30.333], ["Ru", 1.355, 0.787, 30.333], ["Ru", 0.0, 3.133, 30.333]]}, "run_times": ["r²SCAN relaxation of a bulk crystal, in our DFT code, 2 runs (1 to 2 atoms): 6 to 9 s each on 8 vCPUs (AMD EPYC).", "r²SCAN relaxation of the bulk crystals on their common plane lattice, in our DFT code (2 atoms): 53 s on 16 vCPUs (Intel Xeon).", "search for the stack's forms with the learned potentials PET-MAD-XS and PET-MAD, 2 runs (56 atoms): 192 to 333 s each on 16 vCPUs (AMD EPYC).", "r²SCAN relaxation of the stack, in our DFT code, 6 runs (56 atoms): 129 to 873 s each on 16 vCPUs (AMD EPYC, Intel Xeon, Intel Xeon Platinum 8488C).", "r²SCAN single point, in our DFT code, 3 runs (20 to 56 atoms): 258 to 1,392 s each on 16 vCPUs (AMD EPYC, Intel Xeon).", "r²SCAN relaxation of one of the parted halves, in our DFT code, 2 runs (20 to 36 atoms): 31 to 130 s each on 16 vCPUs (AMD EPYC, Intel Xeon).", "PBEsol relaxation of a bulk crystal, in our DFT code (2 atoms): 10 s on 8 vCPUs (AMD EPYC).", "PBEsol single point, in our DFT code, 3 runs (20 to 56 atoms): 159 to 3,709 s each on 16 vCPUs (AMD EPYC, Intel Xeon).", "RPBE relaxation of a bulk crystal, in our DFT code (2 atoms): 11 s on 8 vCPUs (AMD EPYC).", "RPBE single point, in our DFT code, 3 runs (20 to 56 atoms): 235 to 1,612 s each on 16 vCPUs (Intel Xeon).", "r²SCAN transmission in our DFT code (100 atoms): 67 s on one H100.", "PBEsol transmission in our DFT code (100 atoms): 43 s on one H100.", "LAK transmission in our DFT code (100 atoms): 58 s on one H100."]}